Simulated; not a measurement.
{"formula": "In3AlAs4", "space_group": "P-43m", "property": "phonon spectrum", "method": {"name": "harmonic phonons by finite displacements in r²SCAN+rVV10", "program": "The DFT code for the forces and phonopy 4.13 for the interpolation, with our own scripts for the force constants and sums", "known_error": "In our tests of r²SCAN on insulators without moments, the highest optical frequency at Γ, without any longitudinal shift, was typically 1.3% from the measured one (91 crystals) and the entropy at 298 K 1.2% (62), with nine in ten within about 6 and 4%, but one soft polar mode was 30% too low."}, "notes": ["The force constants are from frozen waves at 4 distinct wavevectors, on a superlattice that is at least 11 Å across.", "The LO–TO splitting is from Born charges and ε∞ found by perturbation theory with r²SCAN.", "The optical frequencies at Γ are without the shift of the longitudinal modes.", "The sums over the modes are given whether or not the crystal survives to each temperature, and leave out anharmonicity and thermal expansion.", "An instability between the calculated wavevectors could be missed, as could a weak one to a uniform strain.", "The Debye temperature is that of a Debye spectrum with the same mean frequency, and can lie far from the usual one, which rests on the sound waves.", "The dispersion's lines are in the reciprocal axes of the conventional cell, and run from Γ up to the wave that doubles the primitive cell. A point with * is interpolated, which is least sure for the lowest branches, and can make a real mode imaginary. At ζ = 0 the longitudinal modes have their shift for that direction."], "caution": "The crystal's structure or ground state is in some doubt; see the notes after the results.", "values": {"has_imaginary_modes": false, "highest_frequency_cm-1": 347, "optical_frequencies_at_gamma_cm-1": [52, 52, 52, 72, 72, 72, 193, 193, 193, 203, 203, 206, 215, 215, 215, 221, 221, 221, 334, 334, 334], "highest_longitudinal_frequency_at_gamma_cm-1": 344, "frequencies_at_zone_boundary_cm-1": {"R": [43, 43, 43, 46, 46, 57, 57, 57, 154, 180, 180, 180, 214, 214, 214, 214, 214, 215, 218, 218, 218, 337, 337, 337], "X": [51, 51, 57, 57, 67, 82, 93, 93, 105, 134, 177, 177, 185, 189, 214, 214, 221, 221, 227, 234, 235, 321, 321, 347], "M": [52, 54, 60, 60, 75, 81, 81, 95, 125, 151, 151, 156, 202, 209, 210, 210, 214, 218, 229, 233, 233, 323, 323, 342]}, "dispersion_cm-1": {"(ζ, 0, 0)": {"ζ = 0": [0, 0, 0, 52, 52, 52, 72, 72, 72, 193, 193, 196, 203, 203, 206, 215, 215, 221, 221, 221, 228, 334, 334, 344], "ζ = 1/8*": [18, 18, 29, 54, 54, 54, 74, 74, 74, 184, 191, 191, 199, 202, 212, 215, 215, 221, 221, 224, 230, 332, 332, 345], "ζ = 1/4*": [33, 33, 57, 58, 58, 60, 81, 81, 81, 167, 186, 186, 193, 197, 214, 214, 220, 221, 221, 229, 233, 328, 328, 346], "ζ = 3/8*": [45, 45, 59, 59, 65, 77, 89, 89, 93, 147, 180, 180, 187, 191, 214, 214, 221, 221, 225, 233, 235, 323, 323, 347], "ζ = 1/2": [51, 51, 57, 57, 67, 82, 93, 93, 105, 134, 177, 177, 185, 189, 214, 214, 221, 221, 227, 234, 235, 321, 321, 347]}, "(ζ, ζ, 0)": {"ζ = 0": [0, 0, 0, 52, 52, 52, 72, 72, 72, 193, 193, 196, 203, 203, 206, 215, 215, 221, 221, 221, 228, 334, 334, 344], "ζ = 1/8*": [20, 27, 43, 54, 57, 58, 73, 76, 80, 181, 182, 189, 199, 207, 209, 215, 215, 221, 223, 225, 231, 331, 332, 343], "ζ = 1/4*": [36, 51, 58, 64, 66, 73, 76, 85, 96, 160, 164, 179, 193, 208, 211, 213, 217, 220, 228, 230, 232, 328, 329, 339], "ζ = 3/8*": [47, 57, 63, 64, 69, 78, 84, 93, 115, 148, 154, 166, 196, 208, 210, 211, 218, 219, 228, 232, 234, 325, 326, 339], "ζ = 1/2": [52, 54, 60, 60, 75, 81, 81, 95, 125, 151, 151, 156, 202, 209, 210, 210, 214, 218, 229, 233, 233, 323, 323, 342]}, "(ζ, ζ, ζ)": {"ζ = 0": [0, 0, 0, 52, 52, 52, 72, 72, 72, 193, 193, 196, 203, 203, 206, 215, 215, 221, 221, 221, 228, 334, 334, 344], "ζ = 1/8*": [25, 25, 54, 55, 59, 59, 75, 75, 84, 179, 179, 180, 206, 206, 206, 215, 215, 221, 226, 226, 231, 331, 331, 341], "ζ = 1/4*": [41, 41, 54, 64, 64, 77, 77, 88, 115, 157, 167, 167, 206, 206, 207, 214, 214, 219, 230, 230, 230, 329, 329, 338], "ζ = 3/8*": [45, 45, 48, 56, 56, 63, 63, 74, 143, 166, 173, 173, 207, 207, 212, 215, 215, 218, 222, 226, 226, 333, 333, 337], "ζ = 1/2": [43, 43, 43, 46, 46, 57, 57, 57, 154, 180, 180, 180, 214, 214, 214, 214, 214, 215, 218, 218, 218, 337, 337, 337]}}, "density_of_states": {"bin_width_cm-1": 20, "percent_of_modes": [0, 1, 12, 14, 6, 2, 2, 4, 8, 5, 20, 14, 0, 0, 0, 0, 11, 1]}, "mean_frequency_cm-1": 169, "mean_frequency_by_element_cm-1": {"In": 123, "Al": 288, "As": 174}, "debye_temperature_of_the_mean_frequency_K": 325, "widest_gap_cm-1": 86, "branch_groups": [{"branches": 21, "range_cm-1": [0, 235], "kinetic_energy_percent": {"As": 54, "In": 43}}, {"branches": 3, "range_cm-1": [321, 347], "kinetic_energy_percent": {"Al": 80, "As": 20}}], "zero_point_energy_meV_per_atom": 31.5, "vibrational_free_energy_meV_per_atom": {"50 K": 31, "100 K": 26, "200 K": 5, "298 K": -27, "600 K": -167, "1000 K": -411}, "vibrational_entropy_J_per_K_mol_atoms": {"50 K": 5.1, "100 K": 13.3, "200 K": 26.4, "298 K": 35.4, "600 K": 52.2, "1000 K": 64.8}, "isochoric_heat_capacity_J_per_K_mol_atoms": {"50 K": 8.1, "100 K": 15.6, "200 K": 21.6, "298 K": 23.3, "600 K": 24.5, "1000 K": 24.8}, "isochoric_specific_heat_at_298_K_J_per_g_K": 0.278, "mean_on_site_force_constant_N_per_m": {"In": 136, "Al": 144, "As": 158}, "rms_displacement_along_one_axis_at_298_K_Å": {"In": 0.107, "Al": 0.1, "As": 0.098}, "rms_displacement_along_one_axis_at_0_K_Å": {"In": 0.041, "Al": 0.053, "As": 0.042}}, "structure": {"cell": {"a": 5.972}, "sites": [["In", "3c", 0, 0.5, 0.5], ["Al", "1a", 0, 0, 0], ["As", "4e", 0.2391, 0.2391, 0.2391]], "relaxed_in": "r²SCAN+rVV10", "starting_structure": "an ordered model of a disordered alloy, made by putting other elements into a structure from the Materials Project or the Crystallography Open Database and relaxing it with the learned potential PET-OMat"}, "ground_state": {"method": "r²SCAN+rVV10", "program": "dft", "energy_above_hull_meV_per_atom": 8, "magnetic_order": "none"}, "notes_on_the_results": {"notes": ["The zone's boundary is listed only where a wave doubles the cell. The softest mode there has 63% of its kinetic energy on In and 37% on As. In moves furthest.", "The remaining notes are on the crystal's structure and ground state.", "At its size, the gap in r²SCAN+rVV10 is typically 20 to 40% too narrow, by our tests, and can be under half the real one."]}, "run_times": {"this_property": ["r²SCAN+rVV10 single point (8 atoms, 256 k-points): 15 s on 4 vCPUs (AMD EPYC).", "r²SCAN+rVV10 single point, 14 runs: from 13 s (8 atoms, 256 k-points) to 38 s (16 atoms, 128 k-points) on 16 vCPUs (AMD EPYC), summing to 6.5 min.", "r²SCAN DFPT permittivity and Born charges with their ground state (8 atoms, 256 k-points, further k-points of its own for the field's response): 22 s on 16 vCPUs (AMD EPYC).", "phonopy, phonon spectrum and thermal properties from given force constants (8 atoms): 1 s on 4 vCPUs (AMD EPYC).", "phonopy, phonon density of states from given force constants (8 atoms): 2 s on 4 vCPUs (AMD EPYC).", "phonopy, phonon dispersion from given force constants (8 atoms): 1 s on 4 vCPUs (AMD EPYC).", "Together these used 1.8 vCPU-hours."]}}